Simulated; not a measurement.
{"formula": "CoNb2S6", "space_group": "P-1", "property": "phonon spectrum", "method": {"name": "harmonic phonons by finite displacements in r²SCAN+rVV10", "program": "The DFT code for the forces and phonopy 4.13 for the interpolation, with our own scripts for the force constants and sums", "known_error": "In our tests on crystals that r²SCAN makes magnetic metals, the highest optical frequency at Γ, without any longitudinal shift, was typically 4% from the measured one and at worst 19% (12 crystals), but it gave a stable ferromagnet (hcp Co) a large imaginary mode in two programs."}, "notes": ["The force constants are from frozen waves at 8 distinct wavevectors, on a superlattice that is at least 12 Å across. The softest waves were calculated again with more k-points.", "The electrons are smeared by 0.15 eV, which weakens any anomaly that comes from the Fermi surface.", "The sums over the modes are given whether or not the crystal survives to each temperature, and leave out anharmonicity, thermal expansion, the electrons' part and the spins' part.", "The k-points can move a metal's low modes far: in our tests a denser mesh raised one by half in one metal, and made a large imaginary one real in another.", "The spectrum is that of this magnetic state, and weak moments that the real metal lacks could hide an instability.", "An instability that the Fermi surface causes between the calculated wavevectors could be missed, as could a weak one to a uniform strain.", "The Debye temperature is that of a Debye spectrum with the same mean frequency, and can lie far from the usual one, which rests on the sound waves.", "The dispersion's lines are in the reciprocal axes of the conventional cell, and run from Γ up to the wave that doubles the primitive cell. A point with * is interpolated, which is least sure for the lowest branches, and can make a real mode imaginary.", "Wavevectors q are in the reciprocal axes of the conventional cell.", "The remaining notes are on the crystal's structure and ground state.", "r²SCAN+rVV10 can give a metal moments that are too large, or that the real one lacks, and can choose the wrong order."], "caution": "Some of these results are doubtful; see the notes after them.", "values": {"has_imaginary_modes": false, "highest_frequency_cm-1": 419, "optical_frequencies_at_gamma_cm-1": [57, 89, 101, 115, 121, 124, 132, 137, 137, 155, 159, 165, 174, 180, 192, 208, 214, 227, 235, 239, 241, 242, 246, 257, 266, 276, 284, 292, 295, 298, 303, 306, 319, 319, 322, 324, 325, 335, 342, 344, 345, 352, 362, 368, 376, 382, 383, 389, 392, 395, 414], "frequencies_at_zone_boundary_cm-1": {"q = (1/2, 0, 1/2)": [27, 50, 55, 64, 80, 109, 114, 117, 125, 128, 135, 142, 150, 159, 163, 164, 189, 195, 210, 213, 219, 221, 233, 243, 247, 257, 264, 270, 274, 279, 287, 291, 292, 301, 308, 319, 319, 323, 323, 326, 338, 343, 344, 347, 352, 363, 369, 377, 381, 381, 385, 389, 394, 417], "q = (1/2, 0, 0)": [32, 38, 55, 55, 84, 93, 116, 122, 125, 134, 136, 138, 147, 153, 165, 176, 177, 191, 204, 217, 233, 236, 239, 241, 243, 246, 252, 264, 277, 285, 291, 295, 298, 303, 307, 317, 320, 324, 324, 326, 331, 343, 344, 346, 353, 358, 365, 379, 381, 383, 384, 389, 393, 419], "q = (0, 0, 1/2)": [34, 40, 50, 65, 70, 109, 114, 116, 124, 129, 135, 140, 154, 163, 165, 167, 186, 195, 204, 217, 219, 221, 231, 247, 248, 256, 261, 273, 275, 280, 288, 289, 292, 302, 306, 316, 318, 321, 324, 327, 335, 343, 344, 347, 355, 365, 372, 379, 380, 385, 389, 391, 394, 411], "q = (0, 1/2, 0)": [62, 64, 78, 81, 107, 107, 111, 119, 124, 129, 150, 154, 170, 170, 175, 180, 182, 182, 214, 217, 244, 246, 256, 258, 263, 263, 267, 270, 274, 279, 288, 291, 294, 305, 309, 311, 318, 322, 324, 327, 335, 336, 346, 349, 350, 354, 363, 363, 383, 384, 386, 387, 399, 399], "q = (1/2, 1/2, 0)": [68, 69, 78, 83, 105, 108, 110, 119, 128, 133, 150, 155, 168, 169, 174, 176, 179, 182, 216, 219, 240, 244, 257, 257, 261, 263, 267, 270, 278, 281, 288, 291, 295, 306, 310, 313, 313, 319, 324, 326, 339, 339, 342, 346, 348, 348, 366, 367, 378, 379, 385, 386, 401, 402], "q = (0, 1/2, 1/2)": [71, 72, 79, 82, 95, 99, 111, 117, 136, 142, 145, 150, 165, 170, 172, 175, 183, 185, 212, 214, 248, 249, 254, 259, 262, 263, 266, 271, 275, 279, 280, 289, 291, 297, 313, 315, 321, 323, 326, 327, 334, 337, 348, 350, 355, 355, 360, 366, 380, 381, 387, 388, 399, 399], "q = (1/2, 1/2, 1/2)": [74, 74, 86, 87, 96, 101, 110, 116, 135, 142, 146, 152, 165, 168, 171, 172, 179, 182, 215, 218, 247, 247, 253, 258, 259, 261, 268, 272, 276, 277, 281, 289, 291, 300, 314, 316, 319, 320, 326, 327, 334, 335, 347, 349, 354, 355, 360, 366, 377, 378, 385, 386, 401, 401]}, "dispersion_cm-1": {"(ζ, 0, 0)": {"ζ = 0": [0, 0, 0, 57, 89, 101, 115, 121, 124, 132, 137, 137, 155, 159, 165, 174, 180, 192, 208, 214, 227, 235, 239, 241, 242, 246, 257, 266, 276, 284, 292, 295, 298, 303, 306, 319, 319, 322, 324, 325, 335, 342, 344, 345, 352, 362, 368, 376, 382, 383, 389, 392, 395, 414], "ζ = 1/4*": [22, 26, 38, 56, 86, 96, 115, 123, 125, 133, 136, 138, 153, 154, 164, 175, 179, 191, 205, 216, 230, 235, 239, 241, 243, 246, 255, 265, 276, 285, 291, 295, 297, 303, 306, 318, 319, 323, 324, 326, 333, 342, 344, 345, 353, 360, 367, 378, 382, 382, 387, 389, 395, 417], "ζ = 1/2": [32, 38, 55, 55, 84, 93, 116, 122, 125, 134, 136, 138, 147, 153, 165, 176, 177, 191, 204, 217, 233, 236, 239, 241, 243, 246, 252, 264, 277, 285, 291, 295, 298, 303, 307, 317, 320, 324, 324, 326, 331, 343, 344, 346, 353, 358, 365, 379, 381, 383, 384, 389, 393, 419]}, "(0, ζ, 0)": {"ζ = 0": [0, 0, 0, 57, 89, 101, 115, 121, 124, 132, 137, 137, 155, 159, 165, 174, 180, 192, 208, 214, 227, 235, 239, 241, 242, 246, 257, 266, 276, 284, 292, 295, 298, 303, 306, 319, 319, 322, 324, 325, 335, 342, 344, 345, 352, 362, 368, 376, 382, 383, 389, 392, 395, 414], "ζ = 1/4*": [28, 40, 75, 88, 98, 100, 114, 117, 122, 128, 134, 140, 156, 160, 169, 186, 196, 203, 209, 210, 231, 234, 243, 246, 251, 256, 258, 272, 282, 288, 289, 292, 296, 303, 309, 317, 318, 319, 321, 327, 332, 340, 345, 345, 354, 360, 363, 372, 382, 384, 389, 390, 392, 409], "ζ = 1/2": [62, 64, 78, 81, 107, 107, 111, 119, 124, 129, 150, 154, 170, 170, 175, 180, 182, 182, 214, 217, 244, 246, 256, 258, 263, 263, 267, 270, 274, 279, 288, 291, 294, 305, 309, 311, 318, 322, 324, 327, 335, 336, 346, 349, 350, 354, 363, 363, 383, 384, 386, 387, 399, 399]}, "(0, 0, ζ)": {"ζ = 0": [0, 0, 0, 57, 89, 101, 115, 121, 124, 132, 137, 137, 155, 159, 165, 174, 180, 192, 208, 214, 227, 235, 239, 241, 242, 246, 257, 266, 276, 284, 292, 295, 298, 303, 306, 319, 319, 322, 324, 325, 335, 342, 344, 345, 352, 362, 368, 376, 382, 383, 389, 392, 395, 414], "ζ = 1/4*": [20, 23, 55, 64, 76, 83, 114, 124, 131, 135, 138, 139, 151, 159, 164, 169, 188, 189, 206, 216, 223, 227, 233, 244, 247, 252, 261, 264, 277, 284, 288, 293, 298, 301, 306, 316, 317, 322, 324, 327, 335, 343, 344, 345, 354, 364, 370, 378, 381, 384, 389, 390, 395, 413], "ζ = 1/2": [34, 40, 50, 65, 70, 109, 114, 116, 124, 129, 135, 140, 154, 163, 165, 167, 186, 195, 204, 217, 219, 221, 231, 247, 248, 256, 261, 273, 275, 280, 288, 289, 292, 302, 306, 316, 318, 321, 324, 327, 335, 343, 344, 347, 355, 365, 372, 379, 380, 385, 389, 391, 394, 411]}}, "density_of_states": {"bin_width_cm-1": 25, "percent_of_modes": [0, 2, 3, 5, 5, 7, 6, 5, 5, 7, 8, 9, 11, 9, 7, 10, 2]}, "mean_frequency_cm-1": 250, "mean_frequency_by_element_cm-1": {"Co": 205, "Nb": 199, "S": 274}, "debye_temperature_of_the_mean_frequency_K": 479, "widest_gap_cm-1": 0, "zero_point_energy_meV_per_atom": 46.5, "vibrational_free_energy_meV_per_atom": {"50 K": 46, "100 K": 44, "200 K": 32, "298 K": 11, "600 K": -95, "1000 K": -294}, "vibrational_entropy_J_per_K_mol_atoms": {"50 K": 1.9, "100 K": 6.5, "200 K": 16.8, "298 K": 24.9, "600 K": 41.1, "1000 K": 53.6}, "isochoric_heat_capacity_J_per_K_mol_atoms": {"50 K": 3.7, "100 K": 10.4, "200 K": 18.8, "298 K": 21.8, "600 K": 24.1, "1000 K": 24.6}, "isochoric_specific_heat_at_298_K_J_per_g_K": 0.449, "mean_on_site_force_constant_N_per_m": {"Co": 200, "Nb": 272, "S": 157}, "rms_displacement_along_one_axis_at_298_K_Å": {"Co": 0.105, "Nb": 0.082, "S": 0.092}, "rms_displacement_along_one_axis_at_0_K_Å": {"Co": 0.047, "Nb": 0.036, "S": 0.049}, "rms_displacement_by_axis_at_298_K_Å": {"Co": {"a": 0.103, "b": 0.131, "c": 0.077}, "Nb": {"a": 0.096, "b": 0.073, "c": 0.072}, "S": {"a": 0.1, "b": 0.089, "c": 0.085}}}, "structure": {"cell": {"a": 6.145, "b": 6.546, "c": 9.079, "alpha": 101.74, "beta": 95.41, "gamma": 104.41}, "sites": [["Co", "2i", 0.0012, 0.2681, 0.4995], ["Nb", "2i", 0.0802, 0.4533, 0.2092], ["Nb", "2i", 0.0807, 0.9541, 0.2096], ["S", "2i", 0.2103, 0.3484, 0.7247], ["S", "2i", 0.21, 0.8474, 0.7279], ["S", "2i", 0.2218, 0.6878, 0.037], ["S", "2i", 0.2242, 0.1876, 0.0363], ["S", "2i", 0.2967, 0.8013, 0.3854], ["S", "2i", 0.3008, 0.3029, 0.382]], "relaxed_in": "r²SCAN+rVV10", "starting_structure": "a calculated one from the Open Quantum Materials Database"}, "ground_state": {"method": "r²SCAN+rVV10", "program": "dft", "energy_above_hull_meV_per_atom": 76, "magnetic_order": "antiferromagnetic", "kind_of_order_is_decided_in_this_method": false}, "notes_on_the_results": {"notes": ["The zone's boundary is listed only where a wave doubles the cell. The softest mode there has 44% of its kinetic energy on Nb, 38% on S and 18% on Co, and moves the atoms mostly along b. Co moves furthest.", "The spectrum has no gap wider than 6 cm⁻¹.", "The displacements are rough, since they rest on long waves that slide layers, chains or molecules past one another.", "It's calculated as a metal, without LO–TO splitting, so if the real crystal has a gap, the top of each band of modes may be too low.", "The forces are those of its calculated antiferromagnetic order at 0 K.", "The remaining notes are on the crystal's structure and ground state.", "The crystal's relaxation began in space group C2/m with 9 atoms in the primitive cell, and didn't keep that symmetry.", "The magnetic order is undecided, since the lowest states are too close to rank with confidence.", "Against the structure on which the magnetic orders were first compared, the lowest one's relaxation strains the crystal by up to 1.5% and shifts atoms by up to 0.12 Å.", "The ground state's bands, in r²SCAN+rVV10, touch or overlap only slightly, and that functional can close a real gap."]}, "run_times": {"this_property": ["r²SCAN+rVV10 single point, 245 runs (spin-polarised): from 70 s (36 atoms, 72 k-points) to 6.9 min (36 atoms, 160 k-points) on 16 vCPUs, summing to 11 h.", "r²SCAN+rVV10 single point, 81 runs (72 atoms, 80 k-points, spin-polarised): 2.3 to 7.4 min each on 32 vCPUs, summing to 5.9 h.", "phonopy, phonon spectrum and thermal properties from given force constants (18 atoms): 3 s on 4 vCPUs (AMD EPYC).", "phonopy, phonon density of states from given force constants (18 atoms): 2 s on 4 vCPUs (AMD EPYC).", "phonopy, phonon dispersion from given force constants (18 atoms): 2 s on 4 vCPUs (AMD EPYC).", "Together these used 356 vCPU-hours."]}}